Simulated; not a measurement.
{"property": "migration barrier of a dopant or an impurity", "host": "Cu2O", "host_structure": "cuprite", "guest": "Si", "defect": "interstitial Si", "charge": 0, "unpaired_electrons": 0, "choice_of_charge": "A rough first look in r²SCAN tried the charges +4, +2 and 0, and set aside +4, for which it had no lowest form that held its carriers. This one was taken as the lowest of the rest over part of the gap. It needn't be the stable one at a given Fermi level.", "definition": "The highest point of the lowest path that was found on which the guest can travel without end in at least one direction, counted from the defect's lowest form (a form is a relaxed local minimum), at a fixed charge and spin. As for diffusion in equilibrium, the path needn't pass through that form, though a guest that starts there has to get out of it first. The guest may take a host atom's site while that atom stays beside it (within 3.3 Å for the lowest form, unless the path has a lower one, and about 4.7 Å on the way, or 0.3 Å more in the larger cell). It leaves out the energy to form the defect, and any trapping at others.", "method": "Plane-wave PAW DFT in our DFT code, on the host's r²SCAN lattice, with the supercell fixed and all atoms free. Forms were relaxed from many starts and joined by climbing-image elastic bands, in r²SCAN at 420 eV, in 96 sites with one mean-value k-point. The search then went on from its low forms and hops in 192 sites with one mean-value k-point. In all it took 367 relaxations and 389 bands in r²SCAN. r²SCAN's barrier is from single points on the deciding structures, at 520 eV with 2×2×2 k-points. HSE06's adds to each of those the change from r²SCAN to HSE06 in the 96-site cell, where both relaxed the forms and the bands. HSE06 had no search of its own. The barrier has no spin polarisation. Single points at 420 eV, with the searches' k-points, then tested the lowest form and the highest saddle against r²SCAN's triplet and, if that lay under 2.5 eV above, against a start with opposite spins. Warnings about magnetism can come from those. There is no zero-point, thermal, spin–orbit or added dispersion term.", "known_errors": "Against measured barriers of interstitials, r²SCAN missed 13 in covalent semiconductors, mostly silicon, by 0.11 eV on average (at worst 0.75 too low); 5 of H, Li and He in TiO₂, SnO₂ and In₂O₃ by 0.42 eV on average (at worst 1.15 too low); and 10 loosely measured ones, most in nitrides, by 0.43 eV on average (at worst 1.15 too low). HSE06 did about as well. None was of a halogen or in HfO₂, ZrO₂ or Al₂O₃, and a measured barrier can include trapping or be along a harder direction. The search can miss a lower form or path. A second one, with other random starts and twice the effort, moved 3 of 97 barriers by over 0.1 eV. VASP, on the same structures, came within 0.02 eV of 18 r²SCAN barriers of closed-shell defects in hosts with a gap, on average, and 0.11 at worst.", "doubts": ["Some of these results are doubtful; see the notes after them."], "migration_barrier_eV": {"r2SCAN": 2.46, "HSE06": null}, "r2SCAN_barrier_is_for_travel": "in all three dimensions", "why_null": {"HSE06": "In the smaller cell the highest point of its hop was an end that had to be held in place, so HSE06's change wasn't taken at a saddle. In HSE06, at the lowest form, holes have spread into the host's valence band, so the defect doesn't hold this charge there."}, "directions": {"about": "These are r²SCAN's as relaxed, and those by extent count from form A. Directions and planes are in the conventional cell, and stand for their equivalents, which together may span more dimensions than one path does. All but the lowest had a lighter search, and so are upper bounds.", "r2SCAN_barriers_by_extent_of_travel_eV": {"in all three dimensions": 2.43}, "if_it_never_rests_on_a_host_site": {"r2SCAN_barrier_eV": 2.12, "from_a_form_whose_r2SCAN_energy_is_eV": 1.26, "which_is": "Si 0.7 Å from a site of Cu, with a displaced Cu atom 2.6 Å from it. Nearest to the guest are 3 O at 1.63 to 1.75 Å."}}, "path": {"about": "Structures and energies here are r²SCAN's as relaxed, before the final single points, and energies count from form A. A letter stands for all of a form's copies by symmetry, and a hop may be taken either way. Up to five of the lowest forms are listed, with those on the path. Other atoms than those named may lie well off their sites.", "forms": {"A": {"r2SCAN_energy_eV": 0.0, "is": "Si 0.4 Å from a site of Cu, with a displaced O atom 1.6 Å from it, and a host atom on another element's site. Nearest to the guest are 4 O at 1.61 to 1.71 Å."}, "B": {"r2SCAN_energy_eV": 0.28, "is": "Si 0.6 Å from a site of Cu, with a displaced O atom 1.6 Å from it, and a host atom on another element's site. Nearest to the guest are 4 O at 1.60 to 1.68 Å."}, "C": {"r2SCAN_energy_eV": 0.34, "is": "Si 0.5 Å from a site of Cu, with a displaced O atom 1.6 Å from it, and a host atom on another element's site. Nearest to the guest are 4 O at 1.61 to 1.64 Å."}, "D": {"r2SCAN_energy_eV": 0.34, "is": "Si 0.5 Å from a site of Cu, with a displaced O atom 1.6 Å from it, and a host atom on another element's site. Nearest to the guest are 4 O at 1.60 to 1.67 Å."}, "E": {"r2SCAN_energy_eV": 0.45, "is": "Si on a site of O, with a displaced O atom 1.6 Å from it. Nearest to the guest are 4 O at 1.62 to 1.65 Å."}, "F": {"r2SCAN_energy_eV": 0.94, "is": "Si 0.6 Å from a site of Cu, with a displaced O atom 1.6 Å from it, and a host atom on another element's site. Nearest to the guest are 3 O at 1.62 to 1.75 Å."}, "G": {"r2SCAN_energy_eV": 1.07, "is": "Si 0.6 Å from a site of Cu, with a displaced Cu atom 2.7 Å from it. Nearest to the guest are 3 O at 1.62 to 1.75 Å."}, "H": {"r2SCAN_energy_eV": 1.14, "is": "Si 0.6 Å from a site of Cu, with a displaced Cu atom 2.7 Å from it. Nearest to the guest are 3 O at 1.62 to 1.75 Å."}, "I": {"r2SCAN_energy_eV": 1.26, "is": "Si 0.7 Å from a site of Cu, with a displaced Cu atom 2.6 Å from it. Nearest to the guest are 3 O at 1.63 to 1.75 Å."}, "J": {"r2SCAN_energy_eV": 1.74, "is": "Si 0.3 Å from a site of O, with a displaced O atom 1.6 Å from it. Nearest to the guest are 2 O at 1.60 to 1.61 Å."}, "K": {"r2SCAN_energy_eV": 1.75, "is": "Si 0.5 Å from a site of O, with a displaced O atom 1.6 Å from it. Nearest to the guest are 2 O at 1.60 to 1.61 Å."}, "L": {"r2SCAN_energy_eV": 1.8, "is": "Si 0.4 Å from a site of O, with a displaced O atom 1.6 Å from it. Nearest to the guest are 2 O at 1.60 to 1.64 Å."}, "M": {"r2SCAN_energy_eV": 1.84, "is": "Si 0.4 Å from a site of O, with a displaced O atom 1.6 Å from it. Nearest to the guest are 2 O at 1.59 to 1.63 Å."}, "N": {"r2SCAN_energy_eV": 1.86, "is": "Si 0.8 Å from a site of O. Nearest to the guest are 2 O at 1.60 to 1.63 Å."}, "O": {"r2SCAN_energy_eV": 2.18, "is": "Si 0.9 Å from a site of Cu, with a displaced Cu atom 3.5 Å from it. Nearest to the guest are 3 O at 1.60 to 1.73 Å."}, "P": {"r2SCAN_energy_eV": 2.22, "is": "Si 0.5 Å from a site of Cu, with a displaced Cu atom 2.6 Å from it. Nearest to the guest are 3 O at 1.62 to 1.75 Å."}, "Q": {"r2SCAN_energy_eV": 2.3, "is": "Si 0.5 Å from a site of Cu, with a displaced Cu atom 2.6 Å from it. Nearest to the guest are 3 O at 1.62 to 1.75 Å."}}, "hops": [{"hop": 1, "between": ["B", "A"], "largest_moves": "O by 1.5 Å, O by 1.2 Å, Cu by 1.1 Å and Si by 0.5 Å", "r2SCAN_energies_along_it_eV": [0.28, 0.3, 0.34, 0.26, 0.12, 0.0]}, {"hop": 2, "between": ["D", "A"], "largest_moves": "O by 1.6 Å, O by 1.4 Å, Cu by 1.4 Å, O by 1.1 Å and Si by 0.5 Å", "r2SCAN_energies_along_it_eV": [0.34, 0.38, 0.39, 0.51, 0.78, 0.61, 0.43, 0.27, 0.14, 0.0]}, {"hop": 3, "between": ["D", "C"], "largest_moves": "Cu by 1.3 Å, Cu by 1.2 Å and Cu by 1.0 Å", "r2SCAN_energies_along_it_eV": [0.34, 0.39, 0.56, 0.55, 0.57, 0.5, 0.41, 0.34]}, {"hop": 4, "between": ["O", "D"], "largest_moves": "Cu by 1.5 Å, O by 1.4 Å, Cu by 1.1 Å and Si by 0.7 Å", "r2SCAN_energies_along_it_eV": [2.18, 2.24, 2.37, 2.12, 1.54, 1.0, 0.57, 0.39, 0.33]}, {"hop": 5, "between": ["H", "O"], "largest_moves": "Cu by 1.9 Å, Cu by 1.5 Å, O by 1.4 Å and Si by 0.6 Å", "r2SCAN_energies_along_it_eV": [1.14, 1.23, 1.49, 1.91, 2.1, 2.16, 2.19, 2.25, 2.23, 2.18]}, {"hop": 6, "between": ["H", "I"], "largest_moves": "Cu by 1.2 Å and Cu by 1.0 Å", "r2SCAN_energies_along_it_eV": [1.14, 1.2, 1.33, 1.28, 1.25]}, {"hop": 7, "between": ["G", "I"], "largest_moves": "Cu by 1.0 Å", "r2SCAN_energies_along_it_eV": [1.07, 1.15, 1.22, 1.22, 1.21]}, {"hop": 8, "between": ["Q", "G"], "largest_moves": "O by 1.6 Å", "r2SCAN_energies_along_it_eV": [2.3, 2.43, 1.85, 1.31, 1.11, 1.07], "is_the_highest": true}, {"hop": 9, "between": ["P", "Q"], "largest_moves": "Cu by 0.9 Å", "r2SCAN_energies_along_it_eV": [2.22, 2.26, 2.34, 2.33, 2.3]}, {"hop": 10, "between": ["F", "P"], "largest_moves": "O by 2.1 Å", "r2SCAN_energies_along_it_eV": [0.94, 1.05, 1.69, 2.39, 2.32, 2.25, 2.22]}, {"hop": 11, "between": ["K", "F"], "largest_moves": "Cu by 2.4 Å, Cu by 2.0 Å, O by 1.4 Å, Si by 1.3 Å and Cu by 1.1 Å", "r2SCAN_energies_along_it_eV": [1.75, 1.81, 1.95, 2.31, 2.05, 1.89, 1.8, 1.3, 1.02, 0.94]}, {"hop": 12, "between": ["K", "J"], "largest_moves": "O by 1.7 Å and Si by 0.5 Å", "r2SCAN_energies_along_it_eV": [1.75, 1.76, 1.78, 1.78, 1.78, 1.76, 1.73]}, {"hop": 13, "between": ["J", "M"], "largest_moves": "O by 2.2 Å, O by 1.6 Å and Si by 0.4 Å", "r2SCAN_energies_along_it_eV": [1.73, 1.86, 1.82, 1.84, 1.93, 1.98, 1.94, 1.86, 1.82, 1.84]}, {"hop": 14, "between": ["M", "N"], "largest_moves": "Cu by 1.1 Å, Cu by 1.1 Å and Si by 0.7 Å", "r2SCAN_energies_along_it_eV": [1.84, 1.87, 1.98, 2.03, 1.91, 1.86]}, {"hop": 15, "between": ["N", "L"], "largest_moves": "Cu by 1.1 Å, Cu by 1.0 Å, Cu by 0.9 Å and Si by 0.7 Å", "r2SCAN_energies_along_it_eV": [1.86, 2.03, 1.95, 1.84, 1.85, 1.81]}, {"hop": 16, "between": ["J", "L"], "largest_moves": "Cu by 1.4 Å and O by 1.1 Å", "r2SCAN_energies_along_it_eV": [1.74, 1.83, 1.89, 1.84, 1.84, 1.85, 1.81]}], "a_sequence_of_hops_that_repeats": [1, 2, 3, 3, 4, 5, 6, 7, 8, 9, 10, 11, 12, 13, 14, 15, 16, 12, 11, 10, 9, 8, 7, 6, 5, 4, 2, 1], "at_the_highest_saddle": "Nearest to the guest are 3 O at 1.62 to 1.75 Å."}, "other_spins_with_energies_over_this_lowest_form": [{"unpaired_electrons": 2, "lowest_form_eV": {"r2SCAN_in_the_smaller_cell": 0.24}, "top_of_its_path_eV": {"r2SCAN_in_the_smaller_cell": 2.61}}], "r2SCAN_as_relaxed_by_sites_in_the_supercell_eV": {"96": 2.59, "192": 2.43, "96, for the larger cell's form and saddle": 2.53}, "structures": {"about": "The cells are the host's r²SCAN ones. The atoms are those within 4.5 Å of the guest, in Å from it, as r²SCAN relaxed them. The saddle needn't lie beside the lowest form.", "space_group": "Pn-3m (224)", "conventional_cell_ang": [[4.246, 0.0, 0.0], [0.0, 4.246, 0.0], [0.0, 0.0, 4.246]], "supercell_ang": [[8.491, 8.491, 8.491], [-8.491, 8.491, -8.491], [-8.491, 8.491, 8.491]], "lowest_form": ["Si 0.00 0.00 0.00", "O -1.06 -0.93 0.78", "O 0.97 0.81 1.00", "O -0.69 1.10 -0.98", "O 0.92 -1.05 -0.97", "Cu -2.11 1.84 0.35", "Cu -0.28 1.84 2.16", "Cu -2.09 0.09 2.09", "Cu 2.18 -0.17 -2.07", "Cu 0.90 2.20 -1.85", "Cu 2.07 -2.29 -0.08", "Cu 0.00 -2.24 -2.16", "Cu 2.43 2.07 -0.01", "Cu 2.48 -0.37 2.03", "Cu 0.12 -2.58 2.01", "Cu -2.08 -2.58 -0.19", "Cu -1.07 1.47 -2.84", "O 1.23 -1.43 3.00", "O -3.06 -1.42 -1.30", "Cu -2.31 -0.51 -2.83", "O 3.58 0.76 0.98", "O -1.03 -3.66 0.97", "Cu 0.71 3.88 -0.14", "Cu 0.14 -0.34 4.00", "Cu -4.05 -0.36 -0.16", "O -3.08 2.67 -1.17", "O 1.18 2.78 3.12", "Cu -0.47 -0.24 -4.43", "O -3.02 -1.41 2.98"], "highest_saddle": ["Si 0.00 0.00 0.00", "O 0.69 0.82 1.22", "O -1.12 0.90 -0.76", "O -0.98 -1.06 0.99", "Cu 1.53 -0.78 -1.46", "Cu 1.67 1.55 -1.19", "Cu -0.39 -2.39 -1.75", "Cu -0.48 2.35 -1.93", "Cu 1.92 -2.36 0.51", "Cu -2.21 -0.17 2.17", "Cu 1.95 2.11 1.17", "Cu -0.17 -2.14 2.31", "Cu -2.29 -2.16 0.23", "Cu -2.84 -0.05 -1.62", "Cu -2.73 1.77 0.30", "O -1.55 -1.22 -2.63", "Cu -0.40 2.05 2.70", "Cu 1.90 -0.14 2.86", "O 2.89 -1.20 1.62", "O 0.83 -3.36 -0.68", "O -1.48 2.91 1.38", "Cu -0.46 -0.17 -3.69", "Cu 3.86 -0.09 0.49", "Cu -0.36 4.00 0.40", "O 0.81 1.09 3.84", "O 2.88 -1.25 -2.71", "O -2.30 2.80 -2.40", "Cu -0.24 -4.40 0.39", "Cu -4.49 0.10 0.16"]}, "notes_on_the_results": {"doubts": ["The search reached its limit of time before it had tried every likely hop, so a lower path is likelier than usual.", "The lowest form's or the saddle's largest moves, in the smaller cell and then in HSE06, add up to over 0.8 Å, so HSE06's value is less sure."]}, "warnings_in_any_run_including_those_set_aside": {"cutoff_below_recommended": "The cutoff of 420 eV is below the recommended 500 eV.", "lost_moment": "An atom or the cell lost its initial magnetic moment.", "neb_end_point": "The last end point has a residual force of 0.187 eV/Å, so the barrier from this end point is underestimated.", "barrier_in_doubt": "The path is highest at an end point, so it has no barrier, to the accuracy of force_tolerance.", "changed_spin": "The magnetic moment of an atom or the cell changed by 0.1 Bohr magnetons between two SCF runs.", "changed_orbitals": "An atom's p, d or f electrons moved to other orbitals or atoms between two SCF runs.", "neb_electronic_states": "The barrier may be based on energies from two different electronic states.", "gap_may_close": "The band gap may be spurious or overestimated because this calculation uses exact exchange with too few k-points."}, "run_times": ["a first look at one charge, with several r²SCAN relaxations side by side, in our DFT code (97 atoms): 770 s on 16 vCPUs (AMD EPYC).", "a stretch of the search, which is many r²SCAN relaxations and elastic bands, in our DFT code, 28 runs (97 to 193 atoms): 2,351 to 8,267 s each on 16 vCPUs (AMD EPYC, Intel Xeon).", "r²SCAN single point, in our DFT code, 6 runs (97 atoms): 18 to 49 s each on 16 vCPUs (AMD EPYC, Intel Xeon).", "r²SCAN single point, at the higher cutoff and on the finer mesh, in our DFT code, 4 runs (193 atoms): 262 to 659 s each on 16 vCPUs (AMD EPYC, Intel Xeon).", "relaxations in r²SCAN and then in HSE06, in our DFT code (97 atoms): 336 s on 16 vCPUs (Intel Xeon).", "elastic bands in r²SCAN and then in HSE06, with their ends' relaxations, in our DFT code, 3 runs (97 atoms): 926 to 1,851 s each on 16 vCPUs (Intel Xeon).", "HSE06 single point, in our DFT code (97 atoms): 209 s on 16 vCPUs (Intel Xeon).", "r²SCAN single points that test a closed shell against spin-polarised states, in our DFT code (193 atoms): 864 s on 16 vCPUs (Intel Xeon).", "r²SCAN and HSE06 single points that test a closed shell against spin-polarised states, in our DFT code, 2 runs (97 atoms): 662 to 783 s each on 16 vCPUs (AMD EPYC, Intel Xeon)."]}